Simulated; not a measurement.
{"formula": "FrRhF4", "space_group": "C2/c", "property": "relaxed structure and formation energy", "method": {"name": "r²SCAN", "program": "dft", "known_error": "On oxides and halides in our tests, it missed measured formation enthalpies by 0.07 eV per atom and volumes by 1% on average."}, "notes": ["A learned potential took the relaxation's first steps, and DFT finished it. No distortion of lower symmetry was looked for, except any that an order of spins or orbitals brings, so the crystal may be unstable against one.", "The values with spin–orbit coupling rest on a further run, with no atom moved. All the others leave it out.", "The hull is built from a list of measured and predicted phases of these elements, in the same method. Most of those were relaxed by a learned potential and then loosely by DFT, which in a few left the potential's cell as it was.", "A label such as F1 counts that element's sites, in the structure's order.", "The formation energy is relative to bcc Fr (a calculated form, as the solid has never been made), fcc Rh and F₂ molecules.", "Nearly all the compounds of Fr from which the hull is built are copies of like elements' compounds, so a missing competing phase is likelier than usual.", "Francium has no stable isotope, so this crystal is radioactive."], "caution": "Some of these results are doubtful; see the notes after them.", "values": {"formation_energy_eV_per_atom": -2.227, "energy_above_hull_meV_per_atom": 4, "band_gap_eV": 0.85, "gap_is_direct": false, "least_direct_gap_eV": 0.86, "density_g_per_cm3": 6.54, "volume_Å3_per_atom": 17.01, "magnetic_order": "none", "formation_energy_with_spin_orbit_eV_per_atom": -2.231, "band_gap_with_spin_orbit_eV": 0.81, "least_direct_gap_with_spin_orbit_eV": 0.81, "dimensions_of_bonding": 3, "is_polar": false, "nearest_neighbours_Å": {"Rh–F": 1.96, "Fr–F": 3.0}, "neighbours": {"Fr": "10 F at 3.00 to 3.45 Å [4 more F at 3.98 to 4.03 Å]", "Rh": "6 F (2 at 1.96, 2 at 2.01 and 2 at 2.02 Å) [RhF₆ octahedron, angles 86 to 94°]", "F1": "1 Rh at 1.96 Å and 4 Fr at 3.00 to 3.22 Å", "F2": "2 Rh at 2.01 and 2.02 Å (145° apart) and 1 Fr at 3.45 Å"}, "shortest_distances_of_other_pairs_Å": {"Fr–Fr": 3.77, "Rh–Rh": 3.85}, "lowest_mixture_of_other_formulas": [{"formula": "Fr2RhF6", "space_group": "Fm-3m", "share_of_atoms": 0.75, "formation_energy_eV_per_atom": -2.438, "structure_is_by_analogy": true}, {"formula": "RhF3", "space_group": "R-3c", "share_of_atoms": 0.222, "formation_energy_eV_per_atom": -1.811, "structure_is_from": "the Materials Project"}, {"formula": "Rh", "share_of_atoms": 0.028}], "energy_above_that_mixture_meV_per_atom": 4}, "structure": {"cell": {"a": 14.743, "b": 5.448, "c": 5.433, "beta": 110.68}, "sites": [["Fr", "4e", 0, 0.2394, 0.25], ["Rh", "4c", 0.25, 0.25, 0], ["F", "8f", 0.1083, 0.284, 0.8515], ["F", "8f", 0.2314, 0.0703, 0.3026]], "relaxed_in": "r²SCAN", "before_relaxation": {"source": "a guess, made by putting other elements into another crystal's structure, with its cell estimated from like compounds, by learned potentials and a fit to DFT's volumes", "space_group": "P-1", "cell": {"a": 5.412, "b": 5.435, "c": 7.818, "alpha": 109.89, "beta": 109.08, "gamma": 90.15}, "sites": [["Fr", "2i", 0.2415, 0.7619, 0.4855], ["Rh", "1a", 0, 0, 0], ["Rh", "1e", 0.5, 0.5, 0], ["F", "2i", 0.1605, 0.1844, 0.2865], ["F", "2i", 0.1969, 0.6979, 0.0452], ["F", "2i", 0.2936, 0.1501, 0.9414], ["F", "2i", 0.3526, 0.4107, 0.7138]]}}, "notes_on_the_results": {"notes": ["The crystal's relaxation began in space group P-1 with 12 atoms in the primitive cell, and ended within 0.03 Å of the higher symmetry of space group C2/c.", "Through its 6 F, Rh shares corners with 4 Rh (Rh–F–Rh 145°). That count leaves out Fr.", "Another structure of this formula, one built by analogy with a form of CsRhF₄, in space group P-1, is level with the crystal, and has nearly the same volume.", "No moments survive from a start with parallel spins.", "The band gap is indirect, from Γ to the zone-boundary point k = (1, 0, 0). The least direct gap lies at Γ. Here k is in the reciprocal axes of the conventional cell.", "In our tests on compounds of Rh, Ir, Pd, Pt or Au with oxygen or a halogen, so narrow a gap in r²SCAN was typically 45 to 65% narrower than HSE06's, which may itself be too wide."]}, "run_times": {"relaxation_and_ground_state": ["The learned potential PET-MAD, first guess at the structure, which DFT may not use (12 atoms): 10 s on 4 vCPUs (AMD EPYC).", "r²SCAN single point, 2 runs (12 atoms): 11 s (72 k-points) and 54 s (48 k-points, spin-polarised) on 4 vCPUs (AMD EPYC).", "r²SCAN single point (12 atoms, 288 k-points): 13 s on 16 vCPUs (AMD EPYC).", "r²SCAN relaxation, 3 runs (12 atoms): from 22 s (120 k-points, 6 steps) to 43 s (245 k-points, 2 steps) on 16 vCPUs, summing to 93 s.", "r²SCAN single point with band energies, 2 runs (12 atoms, 120 k-points): 12 s (bands at 29 k-points) and 47 s (bands at 365 k-points) on 16 vCPUs (Intel Xeon).", "r²SCAN+SOC single point with band energies (12 atoms, 72 k-points, bands at 12 k-points): 32 s on 16 vCPUs (AMD EPYC).", "Together these used 58 vCPU-minutes."]}}